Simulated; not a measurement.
{"title": "FNO breaking the Si–O back bond of (*O)₂SiF₂, on amorphous SiO₂ with 4.1 F per nm² (after 1 HF), at site 1", "sort": "cleavage of a back bond", "process": "chemical etching, by neutral molecules or atoms in a vacuum, with no ions, light or solvent", "equation": "(*O)₂SiF₂ + FNO(g) → (*O)SiF₃ + *ONO", "notation": "A star marks an atom that is bound to the rest of the solid, a dot a dangling bond, and (g) one molecule or atom in the gas.", "surface": "amorphous SiO₂ with 4.1 F per nm². The surface had already been through (*O)₃SiF + HF(g) → (*O)₂SiF₂ + *OH. Each earlier step gave the lowest such product that a search found, whatever its barrier. The values are those of this slab's site 1 alone, and a glass's other sites can differ widely, even with the same formula.", "molecules": ["FNO, nitrosyl fluoride"], "series": [{"series": "A molecule breaks one of a surface atom's bonds (the proton's relay: none; the surface: amorphous SiO₂ with 4.1 F per nm²; the site: 1; the bond: to *O (a back bond); the atom's end groups: F₂; the atom's bonds to the solid: 2; the earlier steps: 1 × HF)", "what_changes": "the etchant", "here": "FNO"}, {"series": "A molecule breaks one of a surface atom's bonds (the etchant: FNO; the proton's relay: none; the atom's end groups: F₂; the atom's bonds to the solid: 2; the earlier steps: 1 × HF; the kind of bond: one to the solid)", "what_changes": "the surface and its site", "here": "amorphous SiO₂ with 4.1 F per nm²; site 1; (*O)₂SiF₂; bond to *O (a back bond)"}, {"series": "A molecule breaks one of a surface atom's bonds (the etchant: FNO; the proton's relay: none; the surface: amorphous SiO₂ with 4.1 F per nm²; the site: 1; the atom's end groups at first: F; the kind of bond: one to the solid; the earlier steps' gas: HF)", "what_changes": "the number of earlier steps on that atom", "here": "1, (*O)₂SiF₂, bond to *O (a back bond)"}], "method": {"slab": "The slab was cut from a glass that the learned potential PET-MAD-S 1.6 quenched from the melt, and that r²SCAN+rVV10 relaxed to zero stress. Its lower part is held, and the cut bonds there are capped with H or OH. That potential chose which silanols to condense, and annealed the top, and r²SCAN+rVV10 then chose among several forms. F took the place of every silanol's OH, and one Si bears two. For this record DFT relaxed all but the 34 held atoms of the slab's 97 (Si₂₉H₇O₅₄F₇), in a periodic cell of 12.05 by 12.04 Å at 91° (1.45 nm²) that is 25 Å high. The cell's sides and the held atoms' places were set beforehand, with our DFT code, another plane-wave PAW code.", "dft": "Plane-wave PAW DFT in VASP 6.6.1, with a cutoff of 500 eV, the Γ point alone, Gaussian smearing of 0.01 eV and a dipole correction. Each gas is one molecule in a box, at the same cutoff. The PAW datasets are VASP's F_GW_new, H_GW, N_GW_new, O_GW_new and Si, whose projectors are applied in real space on slabs. Structures were converged on r²SCAN+rVV10's own forces, to 0.03 eV/Å unless a doubt says otherwise, by our optimiser, in which a learned potential only chooses the next point. Each energy is then a single point from a fresh start, with its total moment held at a whole number. Where a closed shell on a slab had orbitals that polarise easily, or a narrow gap, a start with opposed moments was tried too, and a triplet if that won, if the gap was narrow or, in r²SCAN+rVV10, if one atom had filled and empty levels close together. A molecule with a small gap was tried at other total moments. Other methods began from r²SCAN+rVV10's moments, and on a slab kept an open shell's total. The lowest state is given, and that search can miss a lower one. The values in HSE06-D3(BJ), rev-vdW-DF2 and RPBE are such single points on r²SCAN+rVV10's structures, and not those methods' own minima or saddles. RPBE has no dispersion term, so can put a state that dispersion binds, as it does a large adsorbed molecule, far too high. Short launches in RPBE start each run, seed its spins, and print the charges of r²SCAN+rVV10's orbitals, which they then hold still. Their energies and forces, of which VASP can warn, aren't used. HSE06's exact exchange is on VASP's coarser grid (PRECFOCK = Fast), which by an estimate puts about 1% of such cases off by 0.02 to 0.05 eV, or over 10% of a small value.", "search": "Paths were searched with the potential PET-MAD (PET-MAD-S 1.6, learned from r²SCAN without spin), with D3(BJ) added. From 2 choices of reacting atoms it relaxed 112 poses with the bonds half made, tried to climb from 16 of them to saddles, and drove the bonds from 10 other starts, and found 11 paths, repeats included. 6 of the lowest paths were then tried in DFT. The record gives one that runs downhill from the gas if there is one, and otherwise the lowest, preferring those without side reactions. Each saddle has a negative curvature in DFT, and was followed down on both sides. A lower path, or another reaction altogether, may exist. Any barrier between the gas and the path's start wasn't searched for in DFT. Beside those counts, a second search from 40 new starts, with another learned potential, offered DFT two further paths. Paths that begin after some other reaction were refused. That was so for 5 of the first search's tries, so another reaction may come first. The lowest product was also sought by a second search, from new starts.", "clusters": "A value “on a cluster” is the slab's in HSE06-D3(BJ), plus the named method's less HSE06-D3(BJ)'s on H4F3NO3Si2, which is cut from each structure around the reacting atoms, with H on its 4 cut bonds. A gas is its own cluster. Those runs are PySCF's, all-electron and scalar-relativistic (X2C), with density fitting and no counterpoise correction. The functionals are in x2c-TZVPPall with added diffuse functions, and the VV10 and rVV10 terms are evaluated on densities that were converged without them. CCSD(T) is on restricted Hartree–Fock orbitals in x2c-TZVPPall, with a frozen core, and without the empty natural orbitals that MP2 and HSE06 hardly fill. MP2 adds those orbitals and the step to x2c-QZVPPall with diffuse functions, without extrapolating. Whatever the cluster leaves out, such as most of a molecule's binding by dispersion, stays the hybrid's. As a test of the cut, the change from r²SCAN+rVV10 to HSE06-D3(BJ) in the barrier differs by 0.05 eV between cluster and slab, or 16% of that value. In six steps of deposition, ωB97M-V's values on a cluster lay a mean 0.07 eV (6%) from its values on the whole slab in our DFT code, mostly binding more, and 0.19 eV (25%) for one adsorption.", "zero_point_terms": "They are harmonic, from the vibrations of 9 atoms at and around the reacting bonds, with all the others held. DFT's are from central differences of 0.03 Å, which soften the turning of an X–H, so that a free H₂'s or HF's reads up to about 200i cm⁻¹. "}, "known_errors": ["Where 17 saddles from the same search were set against experiments, mostly for small molecules on silicon and metals, r²SCAN+rVV10's energy from the gas was off by 0.38 eV on average (70% of their mean size), and too low in 16. Against seven measured activation energies of eliminations from silanes, halodisilanes and germanes in the gas, r²SCAN+rVV10 with zero-point terms was off by 0.18 eV on average (8%), and missed our mark on the changes between like reactions (0.28 eV off, or about 100% of their mean size). On those molecules ωB97M-V (7%) and CCSD(T) (5%) met our marks. The highest step of one atom's removal didn't predict the measured activation energies of eight whole etches of Si and SiO₂, and missed our mark. Three of those, all by halogens or their atoms, had a stage for which no path to a stable product was found, and the other five were off by 0.8 eV on average (about 80%). These checks, and any counts of repeated searches, are from calculations in our DFT code, another code. The quickest 26 of 28 steps that were searched afresh in both codes had the same sort of outcome, though in one a search found only a part of the path. Their r²SCAN+rVV10 barriers and other energies differed by a mean 0.018 eV (under 2%), and by at most 0.05 eV but for two reaction energies (0.13 and 0.28 eV), whose searches probably found different products. The other 2 weren't compared.", "In a random 44 steps with a whole barrier, a harder search from another seed moved that by a mean 0.04 eV (3%), and lowered no highest saddle by over 0.05 eV, but in two it found only a barrier 0.3 or 0.5 eV (5 or 48%) higher. Of eight with a partial or stray path, it lowered one by 1.05 eV (75% of those barriers' mean). Of 11 with no barrier, it gave a saddle in one. ", "Energies are electronic ones, extrapolated to no smearing, with no zero-point, thermal or entropy terms and no spin–orbit coupling. They hold for this slab and coverage, and the slab's size wasn't varied for this case.", "A surface that earlier steps prepared may not be in its lowest form. "], "doubts": ["In this step both of the molecule's halves form new bonds. A step in which one atom is taken and the rest escapes as a radical wasn't searched, and may be easier."], "reacting_bonds": {"mechanism_searched": "The reacting Si atom gains F, and the O atom from which it parts gains NO.", "site_and_mechanism": "directly", "bonds_to_form": ["Si74–F98", "O77–N99"], "bonds_to_break": ["F98–N99", "Si74–O77"]}, "outcome": "Two saddles were found on the path.", "values": [{"quantity": "barrier", "definition": "The energy of saddle 2 less that of the adsorbed complex. It's the path's largest rise from a minimum to a later saddle. The path itself starts 0.21 eV above the latter, and no barrier between those two was calculated.", "eV": {"r²SCAN+rVV10": 0.31, "CCSD(T) on a cluster": 0.38, "HSE06-D3(BJ)": 0.42, "rev-vdW-DF2": 0.34, "RPBE": 0.61, "ωB97M-V on a cluster": 0.37}, "agreement": "The slab's 3 methods with dispersion span 0.11 eV, or 35% of r²SCAN+rVV10's value.", "zero_point_term_to_add_eV": {"r²SCAN+rVV10": 0.01}}, {"quantity": "saddle's energy from the gas", "definition": "The energy of saddle 2 less that of the reactants apart. It's negative where the saddle lies below the gas's level.", "eV": {"r²SCAN+rVV10": -0.12, "CCSD(T) on a cluster": 0.09, "HSE06-D3(BJ)": 0.17, "rev-vdW-DF2": 0.01, "RPBE": 0.81, "ωB97M-V on a cluster": 0.08}, "agreement": "The slab's 3 methods with dispersion disagree on the sign, and span 0.29 eV, or 242% of r²SCAN+rVV10's value. RPBE, without dispersion, has the opposite sign to r²SCAN+rVV10. CCSD(T) on a cluster has the opposite sign to r²SCAN+rVV10. ωB97M-V on a cluster has the opposite sign to r²SCAN+rVV10.", "zero_point_term_to_add_eV": {"r²SCAN+rVV10": 0.04}}, {"quantity": "reverse barrier", "definition": "The energy of saddle 2 less that of the path's end. It's the largest such rise on the way back from the path's end.", "eV": {"r²SCAN+rVV10": 0.24, "CCSD(T) on a cluster": 0.26, "HSE06-D3(BJ)": 0.26, "rev-vdW-DF2": 0.23, "RPBE": 0.15, "ωB97M-V on a cluster": 0.19}, "agreement": "The slab's 3 methods with dispersion span 0.03 eV, or 12% of r²SCAN+rVV10's value.", "zero_point_term_to_add_eV": {"r²SCAN+rVV10": 0.0}}, {"quantity": "largest rise", "definition": "Each method's own largest rise from one state to a later one, between the reactants and the products, among the states that it calculated. In r²SCAN+rVV10 it's from the adsorbed complex to saddle 2.", "eV": {"r²SCAN+rVV10": 0.31, "CCSD(T) on a cluster": 0.38, "HSE06-D3(BJ)": 0.42, "rev-vdW-DF2": 0.34, "RPBE": 0.81, "ωB97M-V on a cluster": 0.37}, "agreement": "The slab's 3 methods with dispersion span 0.11 eV, or 35% of r²SCAN+rVV10's value.", "zero_point_term_to_add_eV": {"r²SCAN+rVV10": 0.01}}, {"quantity": "adsorption energy", "definition": "The energy of the adsorbed complex less that of the reactants apart. It's negative where the gas binds, before it reacts. Only places near the reacting sites were searched.", "eV": {"r²SCAN+rVV10": -0.43, "CCSD(T) on a cluster": -0.29, "HSE06-D3(BJ)": -0.25, "rev-vdW-DF2": -0.32, "RPBE": 0.2, "ωB97M-V on a cluster": -0.29}, "agreement": "The slab's 3 methods with dispersion agree on the sign, and span 0.18 eV, or 42% of r²SCAN+rVV10's value. RPBE, without dispersion, has the opposite sign to r²SCAN+rVV10.", "zero_point_term_to_add_eV": {"r²SCAN+rVV10": 0.03}}, {"quantity": "reaction energy", "definition": "The energy of the path's end less that of the reactants apart. It's negative where the step releases energy. The product is the minimum in which this path ends, and may not be the lowest.", "eV": {"r²SCAN+rVV10": -0.36, "CCSD(T) on a cluster": -0.18, "HSE06-D3(BJ)": -0.09, "rev-vdW-DF2": -0.22, "RPBE": 0.65, "ωB97M-V on a cluster": -0.1}, "agreement": "The slab's 3 methods with dispersion agree on the sign, and span 0.27 eV, or 75% of r²SCAN+rVV10's value. RPBE, without dispersion, has the opposite sign to r²SCAN+rVV10.", "zero_point_term_to_add_eV": {"r²SCAN+rVV10": 0.04}}, {"quantity": "reaction energy to the lowest product found", "definition": "The same equation's energy, to the lowest product of a separate search over sites and conformers, which a learned potential proposed and DFT relaxed. No path to that product was calculated. This case's series take this value. Its route or site: directly. In it Si74 is bonded to F96, F94, F98 and O63; O77 is bonded to Si69 and N99; F98 is bonded to Si74; N99 is bonded to O100 and O77.", "eV": {"r²SCAN+rVV10": -0.53, "HSE06-D3(BJ)": -0.31, "rev-vdW-DF2": -0.39, "RPBE": 0.33}, "agreement": "The slab's 3 methods with dispersion agree on the sign, and span 0.22 eV, or 42% of r²SCAN+rVV10's value. RPBE, without dispersion, has the opposite sign to r²SCAN+rVV10."}], "rate_constants": {"about": "log₁₀ of rates in s⁻¹ over one saddle at one site, by harmonic transition-state theory. Each takes its method's energies, and r²SCAN+rVV10's quantum vibrations of the atoms that the zero-point terms cover, with those under 50 cm⁻¹ raised to that. The spread is that of the methods with dispersion. It isn't the whole error, since tunnelling, other paths, anharmonic motion and the other atoms' entropy are left out. None is given where a barrier is too low for the theory, or from a molecule that the method binds by under 3kT. They haven't been checked against measurements, and aren't rates of growth or etching.", "tables": [{"of": "From the gas over saddle 2. It's for a free site and an ideal gas at 1 Torr, and holds while adsorbed molecules mostly desorb again. None is given where they would mostly fill the site.", "rates": [{"celsius": 25, "log10_per_second": {"r²SCAN+rVV10": 1.7, "CCSD(T) on a cluster": -1.8, "HSE06-D3(BJ)": -3.2, "rev-vdW-DF2": -0.6, "RPBE": -14.0, "ωB97M-V on a cluster": -1.8}, "spread_in_decades": 4.9}, {"celsius": 250, "log10_per_second": {"r²SCAN+rVV10": 1.3, "CCSD(T) on a cluster": -0.8, "HSE06-D3(BJ)": -1.5, "rev-vdW-DF2": -0.1, "RPBE": -7.7, "ωB97M-V on a cluster": -0.7}, "spread_in_decades": 2.8}, {"celsius": 600, "log10_per_second": {"r²SCAN+rVV10": 1.2, "CCSD(T) on a cluster": 0.0, "HSE06-D3(BJ)": -0.5, "rev-vdW-DF2": 0.4, "RPBE": -4.1, "ωB97M-V on a cluster": 0.0}, "spread_in_decades": 1.7}]}, {"of": "From the adsorbed complex over saddle 2. The molecule can desorb instead, so this doesn't rank gases by how readily they react.", "rates": [{"celsius": 25, "log10_per_second": {"r²SCAN+rVV10": 5.9, "CCSD(T) on a cluster": 4.8, "HSE06-D3(BJ)": 4.0, "rev-vdW-DF2": 5.4, "RPBE": null, "ωB97M-V on a cluster": 4.9}, "spread_in_decades": 1.9}, {"celsius": 250, "log10_per_second": {"r²SCAN+rVV10": 8.1, "CCSD(T) on a cluster": 7.5, "HSE06-D3(BJ)": 7.0, "rev-vdW-DF2": 7.8, "RPBE": null, "ωB97M-V on a cluster": 7.5}, "spread_in_decades": 1.1}, {"celsius": 600, "log10_per_second": {"r²SCAN+rVV10": 9.3, "CCSD(T) on a cluster": 8.9, "HSE06-D3(BJ)": null, "rev-vdW-DF2": 9.1, "RPBE": null, "ωB97M-V on a cluster": 8.9}}]}, {"of": "Backwards from the path's end over saddle 2.", "rates": [{"celsius": 25, "log10_per_second": {"r²SCAN+rVV10": 8.0, "CCSD(T) on a cluster": 7.6, "HSE06-D3(BJ)": 7.7, "rev-vdW-DF2": 8.2, "RPBE": 9.4, "ωB97M-V on a cluster": 8.9}, "spread_in_decades": 1.3}, {"celsius": 250, "log10_per_second": {"r²SCAN+rVV10": 9.7, "CCSD(T) on a cluster": 9.5, "HSE06-D3(BJ)": 9.5, "rev-vdW-DF2": 9.8, "RPBE": 10.5, "ωB97M-V on a cluster": 10.2}, "spread_in_decades": 0.7}, {"celsius": 600, "log10_per_second": {"r²SCAN+rVV10": 10.6, "CCSD(T) on a cluster": 10.5, "HSE06-D3(BJ)": 10.5, "rev-vdW-DF2": 10.7, "RPBE": 11.1, "ωB97M-V on a cluster": 10.9}, "spread_in_decades": 0.4}]}]}, "notes": ["Where two minima follow each other on the path, the saddle between them wasn't located. They can differ in conformation or in bonding."], "states": {"about": "All of these are r²SCAN+rVV10's, unless a key names another method. An atom's number is its place in the cell, and a bonded neighbour is any atom within about 1.3 times the sum of the covalent radii, which at a saddle can be a mere contact. Energies count from the surface before the step, with any arriving gas far away. An imaginary wavenumber is from DFT's curvature along a direction that the optimiser's model gave, so its size is roughly a lower limit. Stiff vibrations are the harmonic ones above 1300 cm⁻¹, of the atoms around the reacting bonds alone. A slab's gap and edges are those of the whole thin slab at its k-points, surface states and underside included, so they aren't the material's own. Where a molecule has no bound empty level, its LUMO is a state of its box. The dipole is the whole cell's, and is positive where its positive end is on top. Bader's charges are from VASP's smooth valence density, in basins that critic2 found, and in tests lay up to 0.23 e from those of our DFT code (about 6% of Si's, and 10% of H's). ", "in_order": [{"state": "the surface before the step", "is": "a minimum", "lengths_Å": {"Si74–O77": 1.6}, "bonded_neighbours_Å": {"Si74": "F96 1.56, F94 1.57, O77 1.60, O63 1.60", "O77": "Si69 1.60, Si74 1.60"}, "bader_charges_e": {"Si74": 3.28, "O77": -1.62}, "gap_eV": {"r²SCAN+rVV10": 6.51, "HSE06-D3(BJ)": 7.67}, "band_edges_from_the_vacuum_eV": {"r²SCAN+rVV10": {"highest_filled": -8.84, "lowest_empty": -2.33}, "HSE06-D3(BJ)": {"highest_filled": -9.83, "lowest_empty": -2.16}}, "dipole_e_Å": -0.88, "angles_deg": {"Si74–O77–Si69": 157}}, {"state": "the arriving gas", "is": "a molecule of NOF", "lengths_Å": {"F98–N99": 1.54}, "stiff_vibrations_per_cm": [1976], "bonded_neighbours_Å": {"F98": "N99 1.54", "N99": "O100 1.13, F98 1.54"}, "bader_charges_e": {"F98": -0.39, "N99": 0.9}, "homo_lumo_gap_eV": {"r²SCAN+rVV10": 4.02, "HSE06-D3(BJ)": 5.59}}, {"state": "the adsorbed complex", "is": "a minimum off the path, the lowest that was found with the gas whole, which may lie at another site", "energy_eV": -0.43, "lengths_Å": {"F98–N99": 1.59, "F98–Si74": 2.92, "N99–F92": 2.74}, "stiff_vibrations_per_cm": [2033], "bonded_neighbours_Å": {"Si74": "F96 1.56, F94 1.57, O63 1.60, O77 1.61", "F92": "Si72 1.57", "F98": "N99 1.59", "N99": "O100 1.12, F98 1.59"}, "bader_charges_e": {"Si74": 3.28, "F92": -0.83, "F98": -0.43, "N99": 0.92, "sum over the atoms from the gas": 0.0}, "gap_eV": {"r²SCAN+rVV10": 3.74, "HSE06-D3(BJ)": 5.42}, "dipole_e_Å": -0.71}, {"state": "the path's start", "is": "a minimum", "energy_eV": -0.22, "lengths_Å": {"Si74–F98": 2.71, "O77–N99": 3.16, "F98–N99": 1.6, "Si74–O77": 1.61}}, {"state": "saddle 1", "is": "a saddle", "energy_eV": -0.19, "lengths_Å": {"Si74–F98": 2.16, "O77–N99": 2.88, "F98–N99": 1.72, "Si74–O77": 1.63}, "angles_deg": {"N99–F98–Si74": 122, "O77–Si74–F98": 81, "F98–N99–O77": 59, "Si74–O77–N99": 94}, "stiff_vibrations_per_cm": [2142], "bonded_neighbours_Å": {"Si74": "F96 1.57, F94 1.62, F98 2.16, O63 1.62, O77 1.63", "O77": "Si69 1.60, Si74 1.63", "F98": "N99 1.72, Si74 2.16", "N99": "O100 1.11, F98 1.72"}, "bader_charges_e": {"Si74": 3.28, "O77": -1.61, "F98": -0.53, "N99": 1.05, "sum over the atoms from the gas": 0.01}, "gap_eV": {"r²SCAN+rVV10": 2.61, "HSE06-D3(BJ)": 4.22}, "dipole_e_Å": -0.28}, {"state": "intermediate 1", "is": "a minimum", "energy_eV": -0.2, "lengths_Å": {"Si74–F98": 1.9, "O77–N99": 2.78, "F98–N99": 1.85, "Si74–O77": 1.65}}, {"state": "intermediate 2", "is": "a minimum", "energy_eV": -0.32, "lengths_Å": {"Si74–F98": 1.76, "O77–N99": 2.39, "F98–N99": 1.98, "Si74–O77": 1.69}}, {"state": "saddle 2", "is": "a saddle", "energy_eV": -0.12, "lengths_Å": {"Si74–F98": 1.63, "O77–N99": 2.02, "F98–N99": 2.34, "Si74–O77": 1.88}, "angles_deg": {"N99–F98–Si74": 97, "O77–Si74–F98": 82, "F98–N99–O77": 64, "Si74–O77–N99": 101}, "stiff_vibrations_per_cm": [2190], "bonded_neighbours_Å": {"Si74": "F96 1.61, F94 1.63, F98 1.63, O63 1.63, O77 1.88", "O77": "Si69 1.62, Si74 1.88", "F98": "Si74 1.63", "N99": "O100 1.10"}, "bader_charges_e": {"Si74": 3.29, "O77": -1.41, "F98": -0.81, "N99": 1.06, "sum over the atoms from the gas": -0.24}, "gap_eV": {"r²SCAN+rVV10": 2.37, "HSE06-D3(BJ)": 3.76}, "dipole_e_Å": -0.22}, {"state": "the path's end", "is": "a minimum", "energy_eV": -0.36, "lengths_Å": {"Si74–F98": 1.56, "O77–N99": 1.74, "F98–N99": 3.11, "Si74–O77": 2.97}, "stiff_vibrations_per_cm": [2048], "bonded_neighbours_Å": {"Si74": "F98 1.56, F96 1.57, F94 1.57, O63 1.60", "O77": "Si69 1.60", "F98": "Si74 1.56", "N99": "O100 1.12"}, "bader_charges_e": {"Si74": 3.28, "O77": -1.2, "F98": -0.82, "N99": 0.88, "sum over the atoms from the gas": -0.42}, "gap_eV": {"r²SCAN+rVV10": 3.36, "HSE06-D3(BJ)": 4.79}, "dipole_e_Å": -0.72}]}, "structures": {"about": "Positions in Å of the reacting groups and the atoms that hold them, with the vacuum along +z. The minima and saddles are r²SCAN+rVV10's. The slab is periodic in its plane, so two bonded atoms may be printed a cell apart.", "the path's start": "O63 6.73 3.21 13.18; Si69 5.99 -0.42 14.30; Si74 5.43 2.50 13.81; O77 5.79 1.14 14.60; F94 4.59 2.01 12.55; F96 4.52 3.47 14.61; F98 6.71 3.29 16.07; N99 7.79 2.32 16.75; O100 8.54 2.93 17.31", "saddle 1": "O63 6.77 3.22 13.20; Si69 6.03 -0.49 14.31; Si74 5.56 2.48 13.99; O77 5.96 1.07 14.69; F94 4.73 1.91 12.72; F96 4.46 3.37 14.65; F98 6.60 3.24 15.72; N99 7.74 2.29 16.59; O100 8.43 2.98 17.11", "saddle 2": "O63 6.77 3.18 13.21; Si69 6.07 -0.41 14.31; Si74 5.50 2.74 14.13; O77 6.27 1.14 14.75; F94 4.55 1.70 13.32; F96 4.47 3.96 13.89; F98 5.79 3.22 15.66; N99 7.65 1.85 16.05; O100 7.42 1.51 17.08", "the path's end": "O63 6.79 3.32 13.17; Si69 6.17 -0.57 14.38; Si74 5.26 3.42 13.63; O77 6.28 0.94 14.90; F94 4.47 2.19 13.05; F96 4.62 4.73 13.05; F98 5.13 3.51 15.19; N99 7.74 1.82 15.23; O100 7.60 2.36 16.20"}, "notes_on_the_results": {"doubts": ["This is one patch of 1.5 nm² of one glass, whose sites differ from each other and from other patches'. It has strained small rings, and hollows about 5 Å deep. Its highest filled level lies at its back."]}, "run_times": ["search for the lowest product with the learned potential PET-MAD and D3(BJ), 3 runs (97 to 100 atoms): 370 to 710 s each on 16 vCPUs (AMD EPYC, Intel Xeon).", "relaxations with the learned potential PET-MAD and D3(BJ) (97 atoms): 380 s on 8 vCPUs (AMD EPYC).", "search for the step's paths with the learned potential PET-MAD and D3(BJ) (100 atoms): 4,118 s on 16 vCPUs (AMD EPYC).", "starts for a second search with the learned potential PET-MAD and D3(BJ) (100 atoms): 556 s on 8 vCPUs (AMD EPYC).", "searches for saddles and their ends with a learned potential, and not DFT (100 atoms): 173 s on one shared H100.", "single points on a second search's paths with the learned potential PET-MAD and D3(BJ) (100 atoms): 99 s on 4 vCPUs (Intel Xeon).", "first guesses at the step's saddles with the learned potential PET-MAD and D3(BJ) (100 atoms): 461 s on 16 vCPUs (AMD EPYC).", "relaxations with a learned potential, and not DFT (100 atoms): 77 s on one shared H100.", "checks of the proposed structures with the learned potential PET-MAD and D3(BJ) (100 atoms): 25 s on 8 vCPUs (AMD EPYC).", "single points of a molecule or a capped cluster in HSE06-D3(BJ), ωB97M-V, r²SCAN+rVV10, in a triple-zeta basis, in PySCF, 6 runs (3 to 13 atoms): 19 to 134 s each on 8 vCPUs (AMD EPYC).", "CCSD(T) of a molecule or a capped cluster in a triple-zeta basis, with MP2 in a quadruple-zeta one, in PySCF, 2 runs (3 to 10 atoms): 12 to 195 s each on 8 vCPUs (AMD EPYC).", "CCSD(T) of a molecule or a capped cluster in a triple-zeta basis, with MP2 in a quadruple-zeta one, in PySCF, 4 runs (13 atoms): 396 to 551 s each on 16 vCPUs (AMD EPYC, Intel Xeon)."]}